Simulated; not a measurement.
{"material": "amorphous Si₉₃H₇ at 2.188 g/cm³", "family": "covalent amorphous films", "design": {"base": "Si", "second": "H", "second_percent": 7, "third": null, "third_percent": 0, "fourth": null, "fourth_percent": 0, "packing": 95}, "nominal_atomic_percent": {"H": 7.0, "Si": 93.0}, "method": "One cell of this glass, which learned potentials quenched from the melt and DFT then relaxed. One cell's values scatter about the glass's. Springs hindered gas molecules from forming while it was hot, and where there is Si they also hinder any O from bonding to C or H. The density is an input. So fast a quench leaves far more dangling bonds than a real film has, and the composition may really crystallise or unmix. VASP then calculated the cells in r²SCAN+rVV10 at one k-point, without spin. A cell counts as relaxed if no force is over 0.15 eV/Å. A learned potential proposes how the ions follow a strain or a field, and directions in which it slides are pinned. That can leave one cell's modulus a fifth too high. The moduli are Voigt's averages, an upper bound. Neighbours are counted within 0.4 Å of the sum of their covalent radii but not across four-membered rings, and their means are over the atoms other than hydrogen. The mean bond length averages each kind of bond's median, and leaves out bonds to hydrogen. The formation energy is from the elements' crystals and molecules, whose runs had their own cutoff and k-meshes, with no correction. The electrons' responses are plain r²SCAN's. The spectrum is of independent electrons on a finer mesh, with the empty bands raised by HSE06's shift. The index is at 633 nm, from ε∞ in a finite field, with that spectrum's dispersion. A defect's absorption can pull a cell's index below √ε∞.", "check_against_measurements": {"summary": "Against measurements on deposited films, at their measured densities, this method's mean error, and its root-mean-square error in a change, were: Young's modulus 15% high and 31% (9 cases, and 4 with no value); index 31% high and 76% (10 cases, and 7 with no value); dielectric constant κ 4% low and 23% (13 cases, and 1 with no value). Over amorphous materials of all sorts, they were 1% high and 2% for 50 bond lengths, and 1% high and 13% for 53 coordination numbers. The index did no better than predicting no change. No formation energy or thermal conductivity was compared.", "properties": {"Young's modulus": {"bar": "missed, with an error in a change of 31%, against a bar of 22% and 143% for predicting no change", "least_change_taken_as_resolved": "37%"}, "dielectric constant κ": {"bar": "missed, with an error in a change of 23%, against a bar of 15% and 40% for predicting no change", "least_change_taken_as_resolved": "27%"}, "mean bond length": {"bar": "missed, with an error in a change of 2.7% among films, against a bar of 2% and 22% for predicting no change", "least_change_taken_as_resolved": "4%"}, "mean coordination number": {"bar": "missed, with an error in a change of 13% (15% among films), against a bar of 10% and 69% for predicting no change", "least_change_taken_as_resolved": "17%"}}, "failed": {"refractive index": "an error in a change of 76%, against a bar of 3.5% and 18% for predicting no change"}}, "atoms_in_the_cell": {"H": 8, "Si": 98}, "density_g_per_cm3": 2.188, "youngs_modulus_gpa": 107.612, "mean_coordination": 3.98, "mean_bond_length_angstrom": 2.368, "formation_energy_ev_per_atom": 0.233, "pressure_gpa": -1.121, "bulk_modulus_gpa": 66.153, "shear_modulus_gpa": 43.785, "hse06_gap_between_levels_at_gamma_ev": 0.308, "failures": ["It gave no response to a field. Its gap in r²SCAN is under 0.25 eV, which is too narrow for a finite field."], "structure_from_the_learned_potential": {"cubic_cell_side_angstrom": 12.796, "positions_angstrom": {"H": [[5.063, 7.294, 11.84], [3.034, 10.352, 7.103], [1.445, 9.825, 8.67], [1.566, 12.445, 9.142], [2.751, 8.306, 6.203], [1.134, 8.57, 1.428], [0.377, 11.746, 6.681], [3.512, 2.207, 10.928]], "Si": [[6.363, 8.899, 1.283], [7.365, 5.063, 0.836], [5.917, 11.404, 6.751], [11.867, 5.594, 7.696], [2.972, 5.872, 7.454], [1.946, 3.562, 4.674], [10.342, 11.145, 5.561], [6.207, 6.615, 2.122], [6.096, 4.547, 10.241], [8.822, 6.603, 12.582], [11.808, 12.224, 7.06], [0.298, 8.874, 4.349], [0.788, 5.952, 10.857], [11.896, 6.208, 2.077], [10.425, 1.84, 4.617], [6.895, 0.593, 5.859], [5.812, 6.781, 9.379], [9.084, 9.241, 6.266], [8.533, 3.399, 2.077], [2.551, 0.104, 0.606], [11.523, 8.946, 12.25], [1.501, 2.808, 8.582], [9.746, 11.978, 0.839], [1.196, 5.129, 8.708], [3.701, 0.681, 3.441], [0.32, 9.84, 9.651], [2.338, 12.783, 5.253], [1.765, 5.769, 5.413], [6.185, 10.898, 9.174], [5.614, 3.874, 12.452], [11.791, 1.704, 6.467], [12.174, 7.797, 10.325], [4.692, 12.451, 12.445], [8.544, 5.518, 7.022], [7.071, 8.73, 9.83], [9.097, 8.82, 8.621], [2.281, 6.011, 12.689], [7.46, 4.475, 5.216], [3.497, 2.023, 9.441], [0.768, 2.921, 2.617], [0.829, 10.112, 11.914], [5.412, 3.018, 8.526], [7.782, 8.697, 12.11], [3.633, 7.42, 11.376], [5.734, 7.878, 5.537], [11.749, 1.396, 2.764], [2.103, 10.455, 4.304], [11.654, 11.643, 9.305], [6.323, 6.308, 7.192], [10.028, 1.027, 12.263], [8.788, 3.448, 8.127], [3.603, 11.719, 6.902], [9.504, 10.966, 9.702], [4.563, 10.37, 0.88], [10.912, 5.872, 4.186], [11.851, 12.011, 1.893], [4.821, 4.528, 6.795], [3.685, 7.582, 8.975], [8.006, 1.49, 11.258], [9.298, 7.536, 4.607], [1.291, 1.96, 6.268], [5.649, 1.74, 4.149], [6.167, 1.563, 12.77], [2.739, 2.125, 1.73], [10.412, 6.815, 9.115], [12.377, 2.561, 9.951], [3.152, 11.413, 2.397], [8.92, 0.047, 4.72], [2.712, 6.859, 3.588], [7.174, 6.581, 4.201], [0.435, 12.255, 12.705], [3.501, 8.595, 4.947], [12.178, 4.147, 1.021], [11.914, 0.505, 10.975], [7.498, 10.115, 2.998], [10.488, 2.562, 1.142], [8.136, 12.332, 2.542], [9.886, 5.335, 10.926], [4.228, 11.261, 10.468], [12.49, 6.756, 5.657], [4.336, 5.373, 2.804], [4.423, 3.75, 4.581], [1.251, 7.129, 1.797], [9.561, 10.279, 11.983], [8.274, 3.717, 10.354], [12.018, 4.376, 11.465], [7.782, 12.677, 9.487], [10.439, 7.694, 1.103], [3.169, 9.645, 11.91], [6.969, 9.798, 5.382], [6.994, 1.583, 2.199], [7.31, 1.653, 7.874], [9.482, 3.938, 4.169], [9.63, 9.056, 2.857], [11.105, 3.268, 8.044], [11.445, 10.34, 3.599], [3.052, 12.585, 8.996], [3.606, 4.218, 0.861]]}}, "structure_relaxed_by_dft": {"cubic_cell_side_angstrom": 12.796, "positions_angstrom": {"H": [[5.13, 7.391, 11.812], [2.918, 10.369, 7.078], [1.437, 9.898, 8.722], [1.508, 12.471, 9.09], [2.864, 8.346, 6.217], [1.182, 8.64, 1.446], [0.396, 11.686, 6.748], [3.543, 2.151, 10.957]], "Si": [[6.353, 8.943, 1.252], [7.289, 5.06, 0.775], [5.881, 11.335, 6.748], [11.847, 5.552, 7.743], [3.044, 5.901, 7.49], [1.878, 3.631, 4.694], [10.337, 11.163, 5.596], [6.165, 6.666, 2.016], [6.086, 4.498, 10.191], [8.813, 6.573, 12.586], [11.829, 12.193, 7.126], [0.317, 9.016, 4.546], [0.8, 5.976, 10.857], [11.96, 6.272, 2.059], [10.436, 1.916, 4.75], [6.854, 0.538, 5.841], [5.968, 6.678, 9.237], [9.082, 9.24, 6.28], [8.234, 3.406, 2.232], [2.537, 0.158, 0.606], [11.532, 8.954, 12.286], [1.526, 2.832, 8.616], [9.729, 11.994, 0.866], [1.218, 5.156, 8.699], [3.661, 0.718, 3.446], [0.313, 9.902, 9.708], [2.317, 0.042, 5.255], [1.827, 5.855, 5.448], [6.117, 10.806, 9.178], [5.563, 3.855, 12.398], [11.83, 1.662, 6.558], [12.207, 7.836, 10.358], [4.63, 12.45, 12.368], [8.314, 4.721, 6.473], [7.09, 8.668, 9.804], [9.127, 8.797, 8.633], [2.356, 6.066, 12.629], [7.421, 4.225, 4.328], [3.505, 1.988, 9.464], [0.73, 2.967, 2.629], [0.803, 10.162, 11.981], [5.415, 2.925, 8.507], [7.789, 8.676, 12.095], [3.715, 7.453, 11.284], [5.806, 7.76, 5.456], [11.7, 1.469, 2.852], [2.203, 10.516, 4.3], [11.628, 11.694, 9.39], [6.446, 6.138, 7.034], [9.957, 1.121, 12.392], [8.816, 3.177, 8.129], [3.573, 11.697, 6.883], [9.502, 10.94, 9.726], [4.55, 10.394, 0.845], [11.11, 6.084, 4.218], [11.826, 12.078, 1.954], [4.79, 4.462, 6.799], [3.873, 7.675, 8.87], [7.981, 1.464, 11.253], [9.338, 7.568, 4.588], [1.306, 1.999, 6.303], [5.613, 1.749, 4.142], [6.092, 1.536, 12.701], [2.712, 2.168, 1.744], [10.479, 6.835, 9.187], [12.418, 2.585, 10.025], [3.177, 11.444, 2.376], [8.922, 0.101, 4.739], [2.72, 6.899, 3.561], [7.253, 6.57, 4.036], [0.41, 12.315, 12.771], [3.584, 8.587, 4.929], [12.096, 4.175, 1.073], [11.868, 0.579, 11.074], [7.496, 10.115, 3.009], [10.325, 2.684, 1.353], [8.131, 12.339, 2.568], [9.873, 5.319, 10.926], [4.145, 11.212, 10.435], [12.59, 6.887, 5.784], [4.329, 5.403, 2.781], [4.347, 3.754, 4.552], [1.316, 7.176, 1.716], [9.567, 10.274, 12.0], [8.265, 3.696, 10.309], [12.024, 4.404, 11.508], [7.721, 12.562, 9.544], [10.414, 7.689, 1.103], [3.125, 9.631, 11.916], [6.957, 9.747, 5.387], [6.863, 1.483, 2.138], [7.276, 1.468, 7.915], [9.843, 4.227, 4.773], [9.626, 9.07, 2.847], [11.132, 3.222, 8.114], [11.441, 10.358, 3.603], [3.003, 12.572, 8.973], [3.591, 4.238, 0.846]]}}, "run_times": ["melt and quenches on learned NEPs in LAMMPS, and an anneal on PET-MAD-S 1.6, 6 runs (102 to 108 atoms): 2,590 to 4,392 s each on 4 vCPUs (AMD EPYC, Intel Xeon).", "r²SCAN+rVV10 relaxation in VASP, 6 runs (102 to 108 atoms): 174 to 892 s each on 16 vCPUs (AMD EPYC, Intel Xeon).", "r²SCAN response to a field in VASP, 2 runs (102 to 107 atoms): 1,300 to 2,084 s each on 16 vCPUs (AMD EPYC).", "r²SCAN+rVV10 force constants in VASP, 2 runs (102 to 107 atoms): 439 to 593 s each on 16 vCPUs (AMD EPYC).", "r²SCAN+rVV10 elastic constants in VASP, 6 runs (102 to 108 atoms): 451 to 794 s each on 16 vCPUs (AMD EPYC).", "HSE06 levels in VASP, 4 runs (102 to 107 atoms): 79 to 110 s each on 16 vCPUs (AMD EPYC, Intel Xeon).", "r²SCAN optical spectrum in VASP, 4 runs (102 to 107 atoms): 356 to 578 s each on 16 vCPUs (AMD EPYC).", "r²SCAN response to a field in VASP, with no result, 2 runs: 47 to 57 s each on 16 vCPUs (AMD EPYC)."]}